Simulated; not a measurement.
{"material": "amorphous Hf₄₂Ti₃₅La₁₈Si₅ oxide", "nominal_atomic_percent": {"Hf": 14.43, "La": 6.19, "O": 65.64, "Si": 1.72, "Ti": 12.03}, "how_its_cells_were_made": "The learned potential PET-MAD-S 1.6 cooled 6 melts of about 99 atoms (starting temperature 3700 to 4400 K) at 82 to 98 K/ps, with its pressure corrected to DFT's, to 45% of their starting temperature, and then to 300 K in a few ps. VASP, in r²SCAN+rVV10 without spin, then relaxed each glass's atoms and volume at 0 K. Springs kept the hot anions from pairing. So fast a quench leaves more disorder than a real glass has, and the composition may really crystallise or unmix.", "cell": "Number 3 of 6. One cell's values scatter about the glass's.", "atoms_in_the_cell": {"Hf": 14, "La": 6, "O": 63, "Si": 1, "Ti": 12}, "structure": {"method": "A learned potential's quench, last relaxed in r²SCAN+rVV10 by our DFT code.", "cubic_cell_side_angstrom": 10.611, "positions_angstrom": {"Hf": [[8.6, 6.97, 9.71], [9.96, 4.6, 4.12], [2.83, 0.04, 6.37], [9.14, 1.12, 1.07], [5.71, 6.76, 4.7], [3.52, 3.84, 9.61], [0.25, 6.61, 6.63], [0.72, 0.0, 3.44], [7.66, 0.09, 8.31], [2.78, 6.7, 10.59], [5.87, 8.08, 8.41], [1.35, 3.31, 1.89], [8.77, 7.75, 4.07], [3.49, 6.14, 7.24]], "La": [[5.74, 2.71, 6.18], [7.08, 3.39, 9.95], [4.37, 1.42, 2.92], [2.27, 7.53, 3.96], [1.19, 0.54, 9.44], [0.25, 4.3, 9.35]], "O": [[1.97, 8.67, 10.47], [4.84, 5.99, 2.94], [2.07, 1.78, 6.43], [3.48, 3.47, 2.13], [7.91, 9.61, 4.63], [5.67, 3.47, 3.49], [4.25, 7.76, 1.08], [6.24, 4.98, 5.65], [8.29, 3.06, 4.44], [10.55, 6.51, 4.52], [9.94, 8.38, 6.09], [4.48, 5.4, 0.07], [10.09, 2.57, 7.98], [6.97, 7.8, 2.87], [8.04, 1.35, 6.43], [5.74, 9.87, 9.79], [10.24, 0.21, 5.3], [10.43, 8.71, 3.11], [2.06, 7.37, 6.44], [7.93, 10.04, 1.34], [1.75, 4.43, 3.81], [4.35, 4.28, 7.82], [6.25, 9.65, 7.0], [7.02, 6.31, 8.36], [3.31, 0.5, 0.26], [6.04, 1.5, 8.29], [7.85, 8.72, 8.83], [1.54, 4.81, 6.64], [1.59, 6.96, 1.71], [3.77, 5.89, 5.07], [0.02, 3.02, 5.27], [2.28, 9.51, 2.37], [2.12, 2.61, 9.15], [6.78, 4.88, 1.35], [8.23, 5.55, 3.54], [9.59, 10.43, 7.9], [1.81, 1.61, 2.98], [1.24, 9.82, 7.34], [7.74, 2.53, 1.64], [8.76, 5.0, 10.04], [4.86, 2.52, 10.32], [7.6, 7.11, 5.6], [1.96, 4.61, 0.43], [10.19, 4.06, 2.29], [6.69, 7.45, 0.17], [10.17, 6.68, 8.48], [9.36, 5.02, 6.34], [9.69, 7.67, 0.6], [0.17, 2.29, 0.47], [2.02, 9.77, 4.77], [5.17, 7.19, 6.7], [4.95, 8.65, 4.54], [6.57, 0.95, 4.16], [4.56, 0.56, 5.41], [3.54, 0.13, 8.26], [8.26, 1.25, 9.86], [2.3, 5.65, 8.9], [7.58, 3.74, 7.49], [4.04, 7.42, 8.94], [5.12, 10.04, 1.91], [0.14, 10.35, 1.03], [9.53, 1.02, 3.09], [3.67, 3.15, 4.93]], "Si": [[10.39, 9.85, 6.63]], "Ti": [[3.83, 4.45, 3.63], [7.35, 3.85, 2.88], [6.01, 9.94, 5.19], [8.38, 0.9, 4.54], [5.62, 6.23, 1.21], [6.57, 9.0, 1.41], [3.42, 9.46, 1.02], [7.54, 5.53, 6.77], [9.15, 2.95, 6.61], [4.74, 0.75, 9.45], [0.5, 8.45, 1.27], [1.83, 3.38, 5.58]]}}, "density": {"method": "The volume that VASP's r²SCAN+rVV10 gave after the learned potential's quench.", "known_error": "It was 4% from the measured density (root mean square) in 45 oxide glasses and dense films.", "g_per_cm3": 6.87}, "thermal_conductivity": {"method": "Calculated by the harmonic theory of Allen and Feldman, in r²SCAN+rVV10 without spin, by our plane-wave PAW DFT code. That relaxed the cell's atoms again at its volume, to 0.003 eV/Å, and found its force constants by perturbation theory, at 500 eV and Γ. They were interpolated to 4×4×4 wavevectors, with the long-ranged forces of the Born charges. A mode's diffusivity sums its couplings to the others by the heat flux, and we gave that sum's delta function a Gaussian's standard deviation of 1.2 meV, which is four spacings of the lower half of the modes. The modes have Bose–Einstein statistics, and the structure is frozen at every temperature. Anharmonicity, the long free paths of sound waves, any electrons' heat and a film's interfaces are left out.", "known_error": "It usually reads low, and it failed its check on films. For about 55 bulk oxide glasses at room temperature, it gave a median 0.8 of the measured value, and 0.65 to 1.1 for eight in ten. About a quarter of those were measured as diffusivities, which we multiplied by our own heat capacities. For 19 oxide and nitride films the median was 0.8 too, but that range was 0.5 to 1.6, and it predicted the changes between one laboratory's films no better than assuming none. In–Zn and In–Ga–Zn oxides read 0.45 to 0.75, and no oxide of Hf or Zr could be checked. Other temperatures are nearly unchecked, and the cold values can be much lower still, as Si₃N₄'s was at 100 K.", "at_300_k_w_per_m_k": 0.825, "along_x_y_and_z_at_300_k_w_per_m_k": [0.82, 0.859, 0.796], "by_temperature_w_per_m_k": {"100 K": 0.385, "150 K": 0.547, "200 K": 0.67, "250 K": 0.76, "300 K": 0.825, "400 K": 0.908, "500 K": 0.954, "600 K": 0.982}}, "dielectric_response": {"method": "Perturbation theory in r²SCAN+rVV10 by our DFT code, on a shifted 2×2×2 mesh, with the ions' part from the harmonic modes at Γ. One soft mode can dominate that part in a cell.", "known_error": "These weren't themselves checked against measurements. In 356 oxide cells both constants were a median 2% above those of a method in VASP, whose static constant erred by about 25% against measured oxides. That one was 1.6 to 1.8 times too high for five of nine films with much La or Zr, and only 0.4 to 0.6 of the four highest measured constants, those of Nb₂O₅, SrTa₂O₆, LaLuO₃ and a bismuth borate.", "electronic_dielectric_constant": 4.66, "static_dielectric_constant": 25.2, "mean_born_charges_e": {"Hf": 5.16, "La": 4.39, "O": -2.52, "Si": 3.66, "Ti": 4.73}}, "run_times": ["r²SCAN+rVV10 relaxation, perturbation theory with a field and Allen–Feldman sums in our DFT code (96 atoms): 609 s on 16 vCPUs (AMD EPYC)."]}